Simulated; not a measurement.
{"formula": "KGdZnSe3", "space_group": "Cmcm", "property": "altermagnetism and spin splitting", "method": {"name": "r²SCAN+rVV10", "program": "dft", "known_error": "Its classing of a given order agreed with a second analysis for all 137 antiferromagnets in our tests, so it is as sure as the calculated order and structure."}, "notes": ["The remaining notes are on the crystal's structure and ground state.", "The gap in r²SCAN+rVV10 is typically 20 to 30% too narrow, by our tests.", "r²SCAN+rVV10 can choose the wrong magnetic order, or give one to a crystal that really has none."], "structure": {"cell": {"a": 4.128, "b": 14.38, "c": 10.968}, "sites": [["K", "4c", 0, 0.2537, 0.25], ["Gd", "4a", 0, 0, 0], ["Zn", "4c", 0, 0.5381, 0.25], ["Se", "4c", 0, 0.9339, 0.25], ["Se", "8f", 0, 0.3694, 0.5655]], "relaxed_in": "r²SCAN+rVV10", "starting_structure": "a calculated one from the Alexandria database"}, "values": {"is_altermagnet": false, "largest_spin_moment_within_a_sphere_μB": 6.98, "best_other_order_less_best_altermagnet_meV_per_magnetic_atom": -1.2}, "ground_state": {"method": "r²SCAN+rVV10", "program": "dft", "energy_above_hull_meV_per_atom": 19, "magnetic_order": "antiferromagnetic"}, "notes_on_the_results": {"notes": ["In the calculated order, spins are opposed in all of the Gd–Gd pairs at 4.13 Å and in all at 5.48 Å. The real crystal's pattern can be another.", "It isn't an altermagnet, since a translation takes one spin's atoms to the other's, which makes the two spins' bands the same at every k-point. Of the orders that were searched, the best altermagnet lies 1.2 meV per Gd higher. That compares the best order of each sort on the structure and k-points of the search's rougher runs, and so leaves out what each gains by relaxing."]}}